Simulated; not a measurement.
{"formula": "HoP", "space_group": "Fm-3m", "property": "orbital make-up of the electronic states", "method": {"name": "r²SCAN, with Löwdin's projections of the states", "program": "our DFT code", "known_error": "In our tests on 61 crystals, our DFT code and VASP agreed within 0.05 eV on a centre and 1 point on a share nine times in ten, but another choice of orbitals often changes a share by 10 to 60% of itself, and typically moves a centre by 0.1 eV, or by 0.3 for an early metal's d and 0.7 for a metal's p."}, "notes": ["Our DFT code projects the states on free atoms' orbitals, made orthogonal by Löwdin's method, and our own script averages over energy, so counts and shares are approximate.", "A shell's centre is the mean energy of the middle 80% of its filled states, over all its element's atoms, and its marks are the means around their 10% and 90% points. Its count includes its share of the bonds, so a formally empty shell has one too.", "Energies are from the Fermi level, and states are counted down to −17 eV. A shell may have gaps between its marks, so its centre is a mean and needn't be a level. Weight in a distant band can pull a mark far out, and the centre too.", "Densities of states are of both spins, and are converged to about 5%, except beside narrow peaks and in dips. Those at the Fermi level are averaged over about 0.1 eV, so beside a steep edge they take in its tail.", "The rest of the states lies in shells that aren't named, such as most elements' outer s, or in no orbital, as between the atoms. Most metals' empty p shells aren't projected on, so their neighbours' counts and shares take in part of that weight.", "The d shell of Ho is wide enough to take in part of the neighbours' states, so its weight in the filled states and at the Fermi level can be too high.", "The remaining notes are on the crystal's structure and ground state.", "Ho is calculated as trivalent, with its 4f electrons held in the core, so their moment and levels are left out. Its PAW file is pslibrary's, regenerated with an added f projector that was set by agreement with VASP."], "values": {"filled_shells": {"Ho 5d": {"electrons_per_atom": 2.0, "centre_eV": null, "lower_mark_eV": null, "upper_mark_eV": -1.3}, "P 3p": {"electrons_per_atom": 4.0, "centre_eV": -2.25, "lower_mark_eV": -3.7, "upper_mark_eV": -1.1}}, "states_at_the_fermi_level_per_eV_per_atom": 0.08, "mean_states_per_eV_per_atom_in_ranges_from_the_fermi_level": {"−1.5 to 0 eV": 0.36, "−0.3 to 0 eV": 0.077, "0 to 0.3 eV": 0.076, "0 to 1.5 eV": 0.15}, "shares_at_the_fermi_level_percent": {"P 3p": 50, "Ho 5d": 48, "the rest": 3}, "states_at_the_fermi_level_per_eV_per_atom_of_its_element": {"Ho 5d": 0.076, "P 3p": 0.079}}, "structure": {"cell": {"a": 5.634}, "sites": [["Ho", "4a", 0, 0, 0], ["P", "4b", 0.5, 0.5, 0.5]], "relaxed_in": "r²SCAN", "starting_structure": "a measured one from the Crystallography Open Database"}, "ground_state": {"method": "r²SCAN", "program": "our DFT code", "energy_above_hull_meV_per_atom": 0, "magnetic_order_without_4f_moments": "none"}, "notes_on_the_results": {"notes": ["Part of Ho 5d lies far down, among the s bands, which pull its lower mark down to −9.3 eV, and can pull its centre too, which comes out at −2.99 eV, so neither is given as a value.", "Within 1.5 eV of the Fermi level the density of states, per eV and atom and averaged over about 0.1 eV, is highest (0.89) at the lower end of that range. Within 1.5 eV of the Fermi level it is lowest (0.075) at +0.05 eV."]}, "run_times": {"this_property": ["Our DFT code, r²SCAN single point with density of states (2 atoms, 11×11×11 k-mesh, 20×20×20 k-mesh for the density of states): 5 s on 4 vCPUs (AMD EPYC)."]}}